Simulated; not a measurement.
{"material": "amorphous Hf₈₂Zr₁₀La₈ oxynitride with 42% N", "nominal_atomic_percent": {"Hf": 31.3, "La": 3.05, "N": 25.97, "O": 35.86, "Zr": 3.82}, "how_its_cells_were_made": "The learned potential PET-MAD-S 1.6 cooled 6 melts of about 99 atoms (starting temperature 4500 K) at 98 to 99 K/ps, with its pressure corrected to DFT's, to 45% of their starting temperature, and then to 300 K in a few ps. VASP, in r²SCAN+rVV10 without spin, then relaxed each glass's atoms and volume at 0 K. Springs kept the hot anions from pairing. So fast a quench leaves more disorder than a real glass has, and the composition may really crystallise or unmix.", "cells": 6, "density": {"method": "The volume that VASP's r²SCAN+rVV10 gave after the learned potential's quench.", "known_error": "It was 4% from the measured density (root mean square) in 45 oxide glasses and dense films.", "g_per_cm3": 9.21}, "thermal_conductivity": {"method": "Calculated by the harmonic theory of Allen and Feldman, in r²SCAN+rVV10 without spin, by our plane-wave PAW DFT code. That relaxed each cell's atoms again at its volume, to 0.003 eV/Å, and found its force constants by perturbation theory, at 500 eV and Γ. They were interpolated to 4×4×4 wavevectors, with the long-ranged forces of the Born charges. A mode's diffusivity sums its couplings to the others by the heat flux, and we gave that sum's delta function a Gaussian's standard deviation of 1.1 to 1.2 meV, which is four spacings of the lower half of the modes. The modes have Bose–Einstein statistics, and the structure is frozen at every temperature. Anharmonicity, the long free paths of sound waves, any electrons' heat and a film's interfaces are left out.", "known_error": "It usually reads low, and it failed its check on films. For about 55 bulk oxide glasses at room temperature, it gave a median 0.8 of the measured value, and 0.65 to 1.1 for eight in ten. About a quarter of those were measured as diffusivities, which we multiplied by our own heat capacities. For 19 oxide and nitride films the median was 0.8 too, but that range was 0.5 to 1.6, and it predicted the changes between one laboratory's films no better than assuming none. In–Zn and In–Ga–Zn oxides read 0.45 to 0.75, and no oxide of Hf or Zr could be checked. Other temperatures are nearly unchecked, and the cold values can be much lower still, as Si₃N₄'s was at 100 K.", "numerical_tests": "In tests on three to fourteen oxide cells each, other k-points, a higher cutoff or HSE06 moved the value at 300 K by under 2%. Twice the atoms moved Al₂O₃'s by 2%, and SiO₂'s by −1 ± 8%. VASP's force constants, with our own sum, agreed within 3% in two cells.", "at_300_k_w_per_m_k": 0.79, "its_standard_error_over_the_cells": 0.01, "by_cell_at_300_k_w_per_m_k": {"1": 0.806, "2": 0.798, "3": 0.843, "4": 0.737, "5": 0.763, "6": 0.794}, "thermal_diffusivity_at_300_k_mm2_per_s": 0.328, "by_temperature_w_per_m_k": {"100 K": 0.401, "150 K": 0.543, "200 K": 0.652, "250 K": 0.732, "300 K": 0.79, "400 K": 0.863, "500 K": 0.904, "600 K": 0.928}}, "minimum_thermal_conductivity": {"method": "Cahill and Pohl's formula, for comparison, with the speeds of sound from Voigt's averages of VASP's r²SCAN+rVV10 elastic constants. For those a learned potential proposed how the ions follow a strain.", "known_error": "For about 75 oxides and nitrides, the value at 300 K was a median 1.0 times the measured one, and 0.7 to 1.6 for eight in ten. Such cells' Young's moduli average about a fifth under the measured ones, so the speeds are probably a tenth low.", "longitudinal_and_transverse_speeds_km_per_s": [4.93, 2.56], "at_300_k_w_per_m_k": 0.9, "at_high_temperature_w_per_m_k": 1.0}, "thermodynamics": {"method": "Our harmonic sums over the same r²SCAN+rVV10 modes of our DFT code, at constant volume.", "known_error": "They weren't checked against measurements. They leave out anharmonicity, expansion, the glass transition and the configurational entropy.", "heat_capacity_j_per_g_k": {"100 K": 0.116, "150 K": 0.167, "200 K": 0.208, "250 K": 0.239, "300 K": 0.261, "400 K": 0.29, "500 K": 0.306, "600 K": 0.316}, "vibrational_entropy_at_300_k_j_per_k_and_mole_of_atoms": 21.1, "zero_point_energy_mev_per_atom": 66.2}, "vibrations": {"method": "Our sums over the same harmonic r²SCAN+rVV10 modes and Allen–Feldman diffusivities of our DFT code, with the cells pooled. A participation ratio is 1 where all atoms share a mode's energy equally.", "known_error": "They weren't checked against measurements. In four cells of various glasses, VASP's wavenumbers agreed within about 5 cm⁻¹ (root mean square). So small a cell describes the lowest band poorly, and overstates a localised mode's participation ratio.", "columns": ["per cent of the modes", "their mean diffusivity in mm²/s", "per cent of the conductivity at 300 K", "their mean participation ratio at Γ", "per cent of the infrared intensity at Γ, by the Born charges of every cell"], "by_wavenumber_per_cm": {"0 to 50": [1.8, 0.778, 5.7, 0.15, 0.1], "50 to 100": [9.3, 0.452, 16.5, 0.24, 0.9], "100 to 150": [11.9, 0.373, 17.2, 0.27, 1.5], "150 to 200": [9.6, 0.329, 11.9, 0.31, 2.8], "200 to 250": [7.7, 0.222, 6.2, 0.3, 5.2], "250 to 300": [5.8, 0.208, 4.1, 0.26, 10.7], "300 to 350": [5.9, 0.278, 5.4, 0.28, 14.3], "350 to 400": [6.5, 0.317, 6.3, 0.29, 15.7], "400 to 450": [6.6, 0.34, 6.4, 0.3, 13.1], "450 to 500": [6.9, 0.316, 5.7, 0.29, 10.7], "500 to 550": [6.5, 0.301, 4.7, 0.28, 8.3], "550 to 600": [5.6, 0.29, 3.6, 0.28, 5.7], "600 to 650": [4.0, 0.273, 2.2, 0.26, 4.1], "650 to 700": [3.5, 0.296, 1.8, 0.25, 1.9], "700 to 750": [3.5, 0.244, 1.3, 0.21, 1.8], "750 to 800": [2.9, 0.164, 0.7, 0.14, 1.7], "800 to 850": [1.5, 0.082, 0.1, 0.06, 1.0], "850 to 900": [0.4, 0.046, 0.0, 0.03, 0.1], "900 to 950": [0.1, 0.052, 0.0, 0.01, 0.3]}}, "dielectric_response": {"method": "Perturbation theory in r²SCAN+rVV10 by our DFT code, on a shifted 2×2×2 mesh, with the ions' part from the harmonic modes at Γ. One soft mode can dominate that part in a cell, so these are medians over every cell.", "known_error": "These weren't themselves checked against measurements. In 356 oxide cells both constants were a median 2% above those of a method in VASP, whose static constant erred by about 25% against measured oxides. That one was 1.6 to 1.8 times too high for five of nine films with much La or Zr, and only 0.4 to 0.6 of the four highest measured constants, those of Nb₂O₅, SrTa₂O₆, LaLuO₃ and a bismuth borate.", "electronic_dielectric_constant": 5.79, "static_dielectric_constant": 25.4, "mean_born_charges_e": {"Hf": 4.84, "La": 4.47, "N": -3.34, "O": -2.73, "Zr": 4.98}}, "run_times": ["r²SCAN+rVV10 relaxation, perturbation theory with a field and Allen–Feldman sums in our DFT code, 6 runs (97 to 102 atoms): 656 to 979 s each on 16 vCPUs (AMD EPYC)."]}